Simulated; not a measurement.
{"formula": "MgPt3O6", "space_group": "Cmmm", "property": "band gap under pressure", "method": {"name": "r²SCAN, from cells of slightly less and more volume with the shape and atoms relaxed, at 0 K", "program": "dft", "known_error": "In our tests of r²SCAN on nine mostly stiff crystals without moments, the gap's dE/d ln V was on average 1.0 eV from the measured one and its dE/dP 7 meV per GPa, though a soft crystal's error per GPa can be many times that."}, "notes": ["The slopes leave out spin–orbit coupling, which can change them."], "caution": "The crystal's structure or ground state is in some doubt; see the notes after the results.", "values": {"gap_slope_with_pressure_meV_per_GPa": 13.0, "gap_slope_with_log_volume_eV": -2.74, "least_direct_gap_slope_with_log_volume_eV": -2.8, "hydrostatic_bulk_modulus_GPa": 211}, "structure": {"cell": {"a": 7.095, "b": 9.909, "c": 3.187}, "sites": [["Mg", "2a", 0, 0, 0], ["Pt", "2b", 0.5, 0, 0], ["Pt", "4f", 0.25, 0.25, 0.5], ["O", "4j", 0, 0.1482, 0.5], ["O", "8p", 0.2129, 0.3727, 0]], "relaxed_in": "r²SCAN", "starting_structure": "a calculated one from the Materials Project"}, "ground_state": {"method": "r²SCAN", "program": "dft", "energy_above_hull_meV_per_atom": 0, "band_gap_eV": 0.54, "band_gap_with_spin_orbit_eV": 0.5, "magnetic_order": "none"}, "notes_on_the_results": {"notes": ["With 2% less and more volume (steps of 0.02 in ln V), and the shape and atoms relaxed, the pressure changes by +4.42 and −4.04 GPa, which is a bulk modulus of 211 GPa. Each 1% of volume changes a by 0.33%, b by 0.32% and c by 0.35%.", "The r²SCAN gap changes by +54 meV when squeezed and by −55 meV when stretched, so dE/d ln V is −2.74 eV and dE/dP is 13.0 meV per GPa.", "The least direct gap changes by +56 meV when squeezed and by −56 meV when stretched, so its dE/d ln V is −2.80 eV and its dE/dP is 13.2 meV per GPa.", "The remaining notes are on the crystal's structure and ground state.", "In our tests on compounds of Rh, Ir, Pd, Pt or Au with oxygen or a halogen, so narrow a gap in r²SCAN was typically 45 to 65% narrower than HSE06's, which may itself be too wide."]}, "run_times": {"this_property": ["r²SCAN relaxation in a fixed cell, 6 runs (10 atoms, 336 k-points): from 5 s (1 step) to 12 s (4 steps) on 16 vCPUs (AMD EPYC), summing to 44 s.", "r²SCAN single point with band energies, 3 runs (10 atoms): from 11 s (240 k-points, bands at 61 k-points) to 13 s (240 k-points, bands at 62 k-points) on 4 vCPUs (AMD EPYC), summing to 35 s.", "Together these used 14 vCPU-minutes."]}}